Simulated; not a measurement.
{"formula": "Bi5S8", "space_group": "F-43m", "property": "relaxed structure and formation energy", "method": {"name": "r²SCAN+rVV10", "program": "dft", "known_error": "On compounds with a large volume per atom in our tests, it missed measured formation enthalpies by 0.06 eV per atom and volumes by 1.7% on average. Its competing phases and elements may have used any of our builds. Put on one zero, their energies agreed within 0.13 meV per atom in nine of ten, but about one magnetic run in fifty ended in another state."}, "notes": ["A learned potential took the relaxation's first steps, and DFT finished it. No distortion of lower symmetry was looked for, except any that an order of spins or orbitals brings, so the crystal may be unstable against one.", "The values with spin–orbit coupling rest on a further run, with no atom moved and the spins started along c. All the others leave it out. In our tests on four compounds of Pb, formation energies lay 0.12 eV per atom below measured enthalpies on average without the coupling, and 0.03 below with it.", "The hull is built from a list of measured and predicted phases of these elements, in the same method. Most of those were relaxed by a learned potential and then loosely by DFT, which in a few left the potential's cell as it was.", "Without spin–orbit coupling, which lowers free atoms of Tl, Pb, Bi and Po, the cohesive energy is too high.", "A label such as Bi1 counts that element's sites, in the structure's order.", "The formation energy is relative to rhombohedral Bi and orthorhombic S₈.", "Our list of phases has no other structure of this formula, so none was compared."], "caution": "Some of these results are doubtful; see the notes after them.", "values": {"formation_energy_eV_per_atom": -0.298, "energy_above_hull_meV_per_atom": 138, "cohesive_energy_eV_per_atom": 3.17, "band_gap_eV": 0.0, "states_at_fermi_level_per_eV_per_atom": null, "unenhanced_sommerfeld_coefficient_mJ_per_K2_per_mol_of_atoms": null, "density_g_per_cm3": 5.6, "volume_Å3_per_atom": 29.7, "magnetic_order": "ferromagnetic", "kind_of_order_is_decided_in_this_method": false, "net_moment_μB_per_formula_unit": 0.86, "formation_energy_with_spin_orbit_eV_per_atom": -0.175, "band_gap_with_spin_orbit_eV": 0.0, "states_at_fermi_level_with_spin_orbit_per_eV_per_atom": null, "dimensions_of_bonding": 3, "is_polar": false, "nearest_neighbours_Å": {"Bi–S": 2.59}, "neighbours": {"Bi1": "4 S at 2.59 Å [BiS₄ tetrahedron]", "Bi2": "6 S (3 at 2.72 and 3 at 2.94 Å) [BiS₆ octahedron, angles 84 to 93°]", "S1": "4 Bi (1 at 2.59 and 3 at 2.94 Å)", "S2": "3 Bi at 2.72 Å"}, "shortest_distances_of_other_pairs_Å": {"Bi–Bi": 3.83}, "lowest_mixture_of_other_formulas": [{"formula": "Bi2S3", "space_group": "Pnma", "share_of_atoms": 0.962, "formation_energy_eV_per_atom": -0.454, "structure_is_from": "the Materials Project"}, {"formula": "S", "share_of_atoms": 0.038}], "energy_above_that_mixture_meV_per_atom": 138}, "structure": {"cell": {"a": 11.56}, "sites": [["Bi", "4a", 0, 0, 0], ["Bi", "16e", 0.3828, 0.3828, 0.3828], ["S", "16e", 0.1293, 0.1293, 0.1293], ["S", "16e", 0.6178, 0.6178, 0.6178]], "relaxed_in": "r²SCAN+rVV10", "before_relaxation": {"source": "a calculated one from the Alexandria database", "space_group": "F-43m", "cell": {"a": 11.722}, "sites": [["Bi", "4a", 0, 0, 0], ["Bi", "16e", 0.3828, 0.3828, 0.3828], ["S", "16e", 0.1294, 0.1294, 0.1294], ["S", "16e", 0.6161, 0.6161, 0.6161]]}}, "notes_on_the_results": {"notes": ["Through its 4 S, Bi1 shares corners with 12 Bi (Bi–S–Bi 121°). Through its 6 S, Bi2 shares edges with 6 Bi, and corners with 3 Bi (Bi–S–Bi 121°).", "The magnetic order is undecided, since no order with opposed spins was tried. DFT often gives a metal weak moments that the real one lacks, so this one's may not be real.", "It has no gap, as the valence and conduction bands overlap, by at least 0.34 eV.", "With spin–orbit coupling it has no gap, as the valence and conduction bands, of both spins together, overlap by at least 0.30 eV. Without it there is none, as they overlap by at least 0.34 eV. The two overlaps come from different k-points, so a change in them needn't all be the coupling's.", "No value is given for the states at the Fermi level or the Sommerfeld coefficient, since the states vary too steeply with energy there for an average to describe them."]}, "run_times": {"relaxation_and_ground_state": ["The learned potential PET-MAD, first guess at the structure, which DFT may not use (13 atoms): 10 s on 4 vCPUs (AMD EPYC).", "r²SCAN+rVV10 single point, 5 runs (13 atoms): from 9 s (5×5×5 k-mesh, light settings) to 18 s (5×5×5 k-mesh, spin-polarised, light settings) on 4 vCPUs (AMD EPYC), summing to 66 s.", "r²SCAN+rVV10 single point (13 atoms, 6×6×6 k-mesh, spin-polarised): 10 s on 16 vCPUs (AMD EPYC).", "r²SCAN+rVV10 relaxation (13 atoms, 5×5×5 k-mesh, spin-polarised, 5 steps): 15 s on 16 vCPUs (AMD EPYC).", "r²SCAN+rVV10 single point with band energies, 4 runs (13 atoms, 6×6×6 k-mesh, spin-polarised): from 16 s (bands at 20 k-points) to 35 s (bands at 83 k-points) on 16 vCPUs (AMD EPYC), summing to 87 s.", "r²SCAN+rVV10 single point with density of states (13 atoms, 4×4×4 k-mesh, 8×8×8 k-mesh for the density of states, spin-polarised): 17 s on 16 vCPUs (AMD EPYC).", "r²SCAN+rVV10+SOC single point with density of states (13 atoms, 4×4×4 k-mesh, 8×8×8 k-mesh for the density of states): 2.9 min on 16 vCPUs (AMD EPYC).", "r²SCAN+rVV10+SOC single point with band energies (13 atoms, 4×4×4 k-mesh, bands at 13 k-points): 2.0 min on 16 vCPUs (AMD EPYC).", "Together these used 2.0 vCPU-hours."]}}